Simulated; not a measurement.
{"material": "amorphous SiO₂/largely crystalline HfO₂ with an oxide layer of 75% Tc and 25% Be", "family": "dipole layers between amorphous silica and largely crystalline hafnia", "design": {"dopant": "Be", "codopant": "Tc", "share": 75}, "added_cations_1e14_per_cm2": {"Be": 1.81, "Tc": 5.44}, "method": "Learned potentials made this structure. NEP89 quenched the two films, and PET-MAD relaxed them, and then, with every mass set to 25 u, melted the middle of the stack at 5000 K, held it at 3200 K for 4.5 ps, cooled it to 1400 K in 9 ps and then to 100 K, and relaxed it. r²SCAN at 500 eV (PAW, Γ point, dipole correction) then relaxed it for up to 12 steps, towards 0.12 eV/Å. Atoms tagged 0 stayed where the potentials put them, and those tagged 2 moved as one body. The undoped stacks' and crystalline oxides' values were calculated beforehand in the DFT code, with the same PAW files. A threshold shift is the vacuum step of a blank, which is the same stack with a layer of HfO₂, less this stack's. In trials with Tc alone, no chain of bonds joined the silica to the hafnia in 8 of 11 cells. The shift of such a cell is that of two separate faces with the oxide between them, and not of a bonded gate stack.", "check_against_measurements": "This method missed its check: for six elements, differences between mean shifts were 0.32 V off, where 0.25 was allowed and predicting no change gives 0.44. That supports a large change's direction, and not its size. The other quantities are unchecked. No measured shift was compared for Be. No measured shift was compared for Tc.", "limits": "There is no silicon channel, gate metal or fixed charge, and the layer was put at the interface by hand. The potentials have no explicit long-range electrostatics. PET-MAD's energies favour large dipoles more than r²SCAN's do, so it probably exaggerates differences between layers. The slab's free faces can set its gap. The melt's height is fixed by an assumed volume for each oxide, which the added thickness mostly repeats.", "note": "This is one small glass. Its step scatters from glass to glass by 0.6 to 1.2 V, depending on the layer, so only the mean of many is a prediction. A state's shares are as the DFT code divides it among the atoms, and another division would give other shares.", "zero_of_the_shifts": "The blank only adds HfO₂ to HfO₂, which should shift nothing, yet its vacuum step lies 0.26 ± 0.05 V from that of the stack with no layer, for an unknown cause. So the zero of these shifts is unsure by about that much, and those from the blank were mostly more negative than the measured ones.", "r2SCAN": {"vacuum_step_hafnia_less_silica_eV": -1.542, "slab_gap_eV": 1.021, "highest_filled_state_shares": {"Si": 0.0, "O": 0.91, "Hf": 0.01, "Tc": 0.01, "Be": 0.07}, "lowest_empty_state_shares": {"Si": 0.0, "O": 0.47, "Hf": 0.03, "Tc": 0.5, "Be": 0.0}, "threshold_shift_V": 0.381, "largest_force_left_eV_per_angstrom": 0.216, "dopants": {"Be": {"effective_coordination_number": 3.17, "oxygen_bond_angstrom": 1.562, "share_of_its_oxygens_on_Si": 0.0, "share_of_its_oxygens_on_Hf": 0.33}, "Tc": {"effective_coordination_number": 3.89, "oxygen_bond_angstrom": 1.716, "share_of_its_oxygens_on_Si": 0.0, "share_of_its_oxygens_on_Hf": 0.42}}, "Si_O_Si_bridges": 48, "oxygens_on_one_Si": 0, "O_O_bonds": 0}, "structure_from_the_learned_potentials": {"cell_angstrom": [10.5, 10.5, 32.0], "elements": "Si Si O O Si O Si O Si Si O O O O O O Si O O Si O O Si O O O O O Si O O O O Si O O Si Si O O Si O Si Si O O Si Si O O O O O O Si O O O O O O O Si O O Si O Si Si O O Si O O O O O O Hf O Hf O O O Hf O O O O O O O Hf O O Hf O O O Hf O Hf Hf Hf Hf O Hf O Hf Hf O Hf O O O O O Hf O O Hf Hf O O Hf Hf O O O O O O O O O Hf Hf O O O Hf O Hf Hf O O O O O O O O O Tc O O Be O O Be Tc O O O O O O O Tc O Tc O Tc O Tc", "tags": "0101000011100001110111100100111111100110000111000101011000111001111011102221111221112111112212221111212212212112212121122121211112111222112111121111111111111111111111111111111", "positions_angstrom": [[4.026, 0.804, 6.405], [7.989, 3.718, 12.114], [7.85, 9.579, 5.559], [7.716, 6.669, 10.209], [6.425, 9.243, 6.316], [7.815, 1.216, 8.773], [9.622, 6.257, 6.234], [5.628, 2.714, 9.052], [4.758, 7.785, 11.078], [2.701, 2.587, 10.75], [1.174, 5.487, 11.931], [0.784, 2.546, 5.714], [5.471, 4.987, 5.765], [0.204, 5.222, 5.534], [9.85, 6.064, 7.853], [5.323, 7.626, 9.556], [6.926, 2.105, 9.799], [1.781, 10.098, 9.953], [6.724, 6.075, 7.826], [6.386, 6.42, 9.33], [10.368, 4.387, 9.969], [3.57, 3.906, 10.453], [0.365, 4.138, 11.507], [9.876, 7.841, 5.887], [8.093, 5.905, 5.724], [4.441, 9.348, 11.29], [2.8, 4.302, 5.653], [1.184, 4.244, 7.727], [7.475, 6.777, 11.824], [6.378, 1.095, 10.925], [1.524, 6.306, 9.446], [2.2, 2.087, 9.314], [7.17, 2.553, 12.957], [4.726, 4.032, 9.334], [5.682, 5.131, 9.984], [3.598, 0.368, 7.938], [8.024, 10.09, 8.682], [1.869, 6.638, 11.013], [5.955, 7.324, 12.088], [4.524, 2.376, 6.249], [1.084, 0.961, 6.017], [5.212, 10.276, 5.932], [9.383, 9.387, 6.129], [8.734, 9.479, 11.753], [9.591, 3.709, 12.394], [3.682, 1.486, 11.36], [1.238, 4.073, 6.115], [2.177, 0.593, 8.727], [4.113, 4.438, 7.906], [5.203, 0.534, 13.14], [6.049, 7.687, 5.918], [3.456, 6.839, 11.27], [2.629, 0.649, 5.536], [8.26, 9.54, 10.188], [6.644, 1.049, 12.521], [6.734, 9.429, 7.919], [9.28, 9.691, 7.734], [1.032, 0.646, 7.605], [7.756, 3.286, 10.546], [1.426, 2.917, 11.668], [1.191, 8.026, 11.44], [10.432, 10.447, 5.436], [4.257, 4.004, 6.348], [7.82, 10.439, 12.711], [7.574, 5.27, 12.44], [1.292, 9.623, 11.455], [10.265, 10.052, 11.83], [0.467, 5.274, 8.747], [3.938, 0.116, 12.161], [8.535, 7.936, 12.291], [8.321, 0.459, 15.968], [6.55, 6.152, 6.232], [5.387, 9.794, 25.752], [7.853, 8.375, 24.41], [2.838, 9.918, 25.866], [0.103, 8.241, 23.84], [2.798, 6.467, 18.238], [0.05, 1.199, 23.836], [2.441, 2.922, 20.444], [10.361, 9.946, 25.909], [9.689, 1.372, 25.556], [4.256, 4.68, 16.707], [9.276, 6.504, 22.153], [2.439, 2.94, 18.044], [9.456, 4.709, 25.423], [1.322, 6.574, 22.062], [6.446, 2.945, 22.032], [9.098, 4.72, 20.238], [6.353, 1.313, 20.132], [0.176, 4.77, 23.806], [2.949, 6.576, 25.793], [7.877, 4.523, 24.239], [5.079, 1.299, 21.679], [0.453, 3.034, 25.702], [8.322, 6.401, 25.884], [6.609, 9.98, 24.183], [6.604, 10.063, 18.094], [1.265, 2.922, 22.142], [5.317, 4.924, 23.808], [10.442, 4.736, 21.717], [5.417, 1.319, 23.947], [0.067, 8.312, 21.696], [4.092, 8.258, 25.304], [1.782, 3.03, 24.177], [7.798, 3.056, 20.475], [2.605, 8.285, 23.89], [1.494, 9.981, 24.259], [3.888, 3.059, 21.913], [4.144, 1.072, 25.557], [10.284, 1.196, 21.682], [7.549, 5.015, 16.28], [9.514, 8.05, 25.461], [0.262, 6.461, 25.765], [5.278, 8.336, 23.633], [2.683, 4.823, 23.949], [5.11, 2.269, 17.593], [5.67, 1.762, 26.564], [5.254, 4.634, 21.804], [9.019, 9.493, 18.629], [8.54, 2.981, 26.265], [6.818, 6.35, 24.366], [7.615, 10.223, 20.195], [7.928, 0.891, 24.835], [9.965, 4.751, 17.444], [4.212, 4.959, 25.458], [2.54, 6.606, 20.341], [4.162, 4.188, 19.601], [4.081, 9.888, 21.534], [8.869, 1.316, 20.182], [3.368, 3.036, 25.627], [9.185, 9.786, 21.537], [6.583, 6.517, 22.276], [3.624, 1.284, 20.051], [5.441, 6.788, 25.74], [2.622, 1.167, 24.035], [1.576, 6.485, 24.195], [7.915, 6.39, 20.64], [6.539, 10.163, 22.118], [5.9, 4.314, 26.244], [8.037, 6.578, 18.417], [3.0, 9.843, 19.75], [1.534, 4.782, 20.282], [5.264, 8.172, 21.564], [6.73, 2.828, 25.325], [3.232, 0.762, 15.687], [0.172, 7.452, 17.339], [8.928, 2.856, 15.586], [1.14, 10.068, 22.206], [9.258, 2.982, 21.997], [1.504, 0.168, 18.039], [0.947, 1.536, 20.038], [1.639, 9.029, 15.596], [5.537, 7.246, 17.63], [7.261, 9.725, 16.525], [7.686, 3.234, 18.342], [3.532, 9.298, 17.691], [0.442, 1.311, 18.567], [1.584, 8.447, 20.226], [9.951, 1.898, 17.663], [9.61, 1.562, 16.23], [4.067, 3.535, 17.921], [6.594, 4.861, 20.326], [9.749, 7.45, 19.951], [5.999, 9.572, 15.444], [6.906, 8.239, 20.344], [4.07, 6.354, 21.587], [3.67, 7.339, 15.762], [0.5, 0.97, 15.541], [1.804, 0.069, 16.227], [8.196, 8.247, 16.483], [3.911, 7.567, 17.39], [4.08, 8.095, 19.817], [8.594, 3.899, 16.975], [2.394, 10.164, 12.564], [9.284, 7.78, 18.194]]}, "structure_after_r2SCAN": {"cell_angstrom": [10.5, 10.5, 32.0], "elements": "Si Si O O Si O Si O Si Si O O O O O O Si O O Si O O Si O O O O O Si O O O O Si O O Si Si O O Si O Si Si O O Si Si O O O O O O Si O O O O O O O Si O O Si O Si Si O O Si O O O O O O Hf O Hf O O O Hf O O O O O O O Hf O O Hf O O O Hf O Hf Hf Hf Hf O Hf O Hf Hf O Hf O O O O O Hf O O Hf Hf O O Hf Hf O O O O O O O O O Hf Hf O O O Hf O Hf Hf O O O O O O O O O Tc O O Be O O Be Tc O O O O O O O Tc O Tc O Tc O Tc", "tags": "0101000011100001110111100100111111100110000111000101011000111001111011102221111221112111112212221111212212212112212121122121211112111222112111121111111111111111111111111111111", "positions_angstrom": [[4.026, 0.804, 6.405], [7.98, 3.72, 12.109], [7.85, 9.579, 5.559], [7.711, 6.665, 10.211], [6.425, 9.243, 6.316], [7.815, 1.216, 8.773], [9.622, 6.257, 6.234], [5.628, 2.714, 9.052], [4.758, 7.788, 11.074], [2.696, 2.584, 10.76], [1.181, 5.483, 11.935], [0.784, 2.546, 5.714], [5.471, 4.987, 5.765], [0.204, 5.222, 5.534], [9.85, 6.064, 7.853], [5.323, 7.627, 9.555], [6.923, 2.102, 9.797], [1.788, 10.09, 9.947], [6.724, 6.075, 7.826], [6.383, 6.418, 9.328], [10.365, 4.391, 9.972], [3.57, 3.896, 10.455], [0.362, 4.14, 11.508], [9.876, 7.841, 5.887], [8.093, 5.905, 5.724], [4.449, 9.352, 11.292], [2.8, 4.302, 5.653], [1.184, 4.244, 7.727], [7.471, 6.78, 11.822], [6.364, 1.098, 10.925], [1.533, 6.294, 9.447], [2.2, 2.08, 9.325], [7.159, 2.558, 12.953], [4.724, 4.029, 9.333], [5.674, 5.132, 9.983], [3.598, 0.368, 7.938], [8.024, 10.09, 8.682], [1.871, 6.633, 11.012], [5.952, 7.323, 12.083], [4.524, 2.376, 6.249], [1.084, 0.961, 6.017], [5.212, 10.276, 5.932], [9.383, 9.387, 6.129], [8.727, 9.479, 11.744], [9.582, 3.721, 12.396], [3.664, 1.484, 11.392], [1.238, 4.073, 6.115], [2.177, 0.593, 8.727], [4.113, 4.438, 7.906], [5.203, 0.528, 13.154], [6.049, 7.687, 5.918], [3.454, 6.847, 11.268], [2.629, 0.649, 5.536], [8.247, 9.532, 10.186], [6.637, 1.051, 12.518], [6.734, 9.429, 7.919], [9.28, 9.691, 7.734], [1.032, 0.646, 7.605], [7.756, 3.28, 10.546], [1.416, 2.914, 11.668], [1.177, 8.017, 11.427], [10.432, 10.447, 5.436], [4.257, 4.004, 6.348], [7.815, 10.441, 12.698], [7.566, 5.272, 12.437], [1.284, 9.612, 11.437], [10.26, 10.046, 11.811], [0.467, 5.274, 8.747], [3.935, 0.106, 12.169], [8.526, 7.94, 12.3], [8.25, -0.558, 15.729], [6.55, 6.152, 6.232], [5.46, 8.625, 25.319], [7.925, 7.206, 23.976], [2.91, 8.748, 25.432], [0.176, 7.054, 23.4], [2.794, 5.345, 17.788], [0.108, 0.046, 23.396], [2.536, 1.728, 19.99], [10.433, 8.776, 25.475], [9.761, 0.202, 25.122], [4.124, 3.416, 16.178], [9.392, 5.396, 21.614], [2.461, 1.639, 17.661], [9.528, 3.539, 24.99], [1.432, 5.397, 21.619], [6.568, 1.778, 21.598], [9.197, 3.577, 19.774], [6.445, 0.179, 19.689], [0.236, 3.615, 23.352], [3.021, 5.406, 25.36], [7.95, 3.354, 23.806], [5.187, 0.139, 21.236], [0.525, 1.865, 25.269], [8.394, 5.232, 25.45], [6.681, 8.81, 23.749], [6.616, 8.844, 17.794], [1.363, 1.726, 21.692], [5.401, 3.745, 23.378], [10.547, 3.57, 21.251], [5.489, 0.15, 23.514], [0.205, 7.143, 21.265], [4.164, 7.088, 24.871], [1.854, 1.861, 23.743], [7.907, 1.884, 20.0], [2.677, 7.115, 23.456], [1.566, 8.812, 23.826], [3.994, 1.904, 21.445], [4.216, -0.098, 25.123], [10.385, 0.014, 21.227], [7.762, 3.896, 15.781], [9.587, 6.881, 25.027], [0.334, 5.291, 25.331], [5.36, 7.154, 23.19], [2.755, 3.653, 23.516], [5.188, 1.095, 17.076], [5.742, 0.592, 26.131], [5.368, 3.439, 21.385], [9.11, 8.302, 18.177], [8.612, 1.811, 25.831], [6.89, 5.18, 23.933], [7.67, 9.066, 19.767], [8.0, -0.278, 24.401], [10.136, 3.635, 17.035], [4.284, 3.789, 25.025], [2.642, 5.431, 19.898], [4.245, 3.004, 19.048], [4.234, 8.702, 21.071], [8.954, 0.122, 19.753], [3.441, 1.866, 25.194], [9.32, 8.55, 20.991], [6.697, 5.316, 21.833], [3.738, 0.101, 19.623], [5.513, 5.618, 25.307], [2.694, -0.003, 23.602], [1.648, 5.316, 23.762], [7.981, 5.203, 20.168], [6.675, 9.024, 21.682], [5.973, 3.144, 25.811], [8.107, 5.497, 17.931], [3.152, 8.661, 19.292], [1.651, 3.597, 19.856], [5.362, 6.958, 21.12], [6.802, 1.659, 24.892], [3.095, -0.083, 15.356], [0.047, 6.434, 16.563], [9.156, 1.724, 15.146], [1.222, 8.903, 21.803], [9.371, 1.825, 21.503], [1.554, -1.129, 17.556], [1.076, 0.293, 19.601], [2.053, 7.916, 15.003], [5.589, 5.914, 17.256], [7.181, 8.665, 16.151], [7.842, 2.115, 17.862], [3.704, 8.109, 17.247], [0.605, 0.117, 18.117], [1.743, 7.309, 19.842], [10.126, 0.734, 17.24], [9.676, 0.384, 15.852], [4.065, 2.286, 17.412], [6.681, 3.687, 19.873], [10.108, 6.184, 19.339], [5.872, 8.626, 15.114], [7.019, 7.055, 19.935], [4.177, 5.142, 21.131], [3.79, 6.111, 15.328], [0.35, -0.5, 15.069], [1.823, -1.106, 15.739], [8.059, 7.188, 15.997], [4.006, 6.36, 16.954], [4.194, 6.889, 19.383], [8.78, 2.784, 16.511], [2.388, 10.134, 12.556], [9.412, 6.628, 17.765]]}, "run_times": ["melt and quench of 2 cells with the learned potential PET-MAD, 64 runs (175 atoms): 2,237 to 7,540 s each on 4 vCPUs (AMD EPYC, Intel Xeon).", "r²SCAN relaxation, 126 runs (175 atoms): 213 to 1,659 s each on 16 vCPUs (AMD EPYC, Intel Xeon).", "HSE06 single point, 3 runs (175 atoms): 982 to 1,616 s each on 16 vCPUs (AMD EPYC, Intel Xeon)."]}